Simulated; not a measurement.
{"formula": "Y2MnRu3", "space_group": "P6_3/mmc", "property": "Bader charges", "method": {"name": "r²SCAN, with Bader's analysis of the density", "program": "our DFT code", "known_error": "In our tests on over 100 crystals, our DFT code's and VASP's mean charges of an element differed by 0.01 e in the median, and by about 0.3 e at most, in perchlorates, where our DFT code's match a calculation with all the electrons."}, "notes": ["A Bader charge is not an oxidation state: in a salt it's usually smaller, and in an alloy it also counts how the atoms share the space.", "Our own script averages the atoms' charges, and gives any maximum of the density on a bond between two like atoms of a non-metal or metalloid to those atoms.", "Electrons between the atoms, as in an electride, count as an atom's unless the density has a maximum there.", "The remaining notes are on the crystal's structure and ground state.", "r²SCAN can give a metal moments that are too large, or that the real one lacks, and can choose the wrong order."], "values": {"mean_charges_e": {"Y": 1.55, "Mn": 0.21, "Ru": -1.1}, "mean_basin_volumes_Å3": {"Y": 14.8, "Mn": 14.3, "Ru": 21.1}}, "structure": {"cell": {"a": 5.377, "c": 8.555}, "sites": [["Y", "4f", "1/3", "2/3", 0.0674], ["Mn", "2a", 0, 0, 0], ["Ru", "6h", 0.8287, 0.6574, 0.25]], "relaxed_in": "r²SCAN", "starting_structure": "a calculated one, made by putting other elements into a structure from the Materials Project or the Crystallography Open Database and relaxing it with the learned potential PET-OMat"}, "ground_state": {"method": "r²SCAN", "program": "our DFT code", "energy_above_hull_meV_per_atom": 0, "magnetic_order": "ferromagnetic"}, "run_times": {"this_property": ["Our DFT code, r²SCAN single point with Bader charges (12 atoms, 486 k-points, spin-polarised): 14 s on 16 vCPUs (AMD EPYC)."]}}